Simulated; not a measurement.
{"formula": "Ba3Sb2O8", "space_group": "R-3m", "property": "band gap under pressure", "method": {"name": "r²SCAN, from cells of slightly less and more volume with the shape and atoms relaxed, at 0 K", "program": "dft", "known_error": "In our tests of r²SCAN on nine mostly stiff crystals without moments, the gap's dE/d ln V was on average 1.0 eV from the measured one and its dE/dP 7 meV per GPa, though a soft crystal's error per GPa can be many times that."}, "notes": ["The slopes leave out spin–orbit coupling, which can change them.", "The remaining notes are on the crystal's structure and ground state.", "The gap in r²SCAN is typically 20 to 30% too narrow, by our tests."], "structure": {"cell": {"a": 6.07, "c": 21.451}, "sites": [["Ba", "3a", 0, 0, 0], ["Ba", "6c", 0, 0, 0.2004], ["Sb", "6c", 0, 0, 0.4059], ["O", "6c", 0, 0, 0.3186], ["O", "18h", 0.1646, 0.8354, 0.1017]], "relaxed_in": "r²SCAN", "starting_structure": "a calculated one, made by putting other elements into a structure from the Materials Project or the Crystallography Open Database and relaxing it with the learned potential PET-OMat"}, "values": {"gap_slope_with_pressure_meV_per_GPa": 24.6, "gap_slope_with_log_volume_eV": -1.71, "least_direct_gap_slope_with_log_volume_eV": -1.71, "hydrostatic_bulk_modulus_GPa": 69.7}, "ground_state": {"method": "r²SCAN", "program": "dft", "energy_above_hull_meV_per_atom": 60, "band_gap_eV": 3.63, "band_gap_with_spin_orbit_eV": 3.62, "magnetic_order": "none"}, "notes_on_the_results": {"notes": ["With 2% less and more volume (steps of 0.02 in ln V), and the shape and atoms relaxed, the pressure changes by +1.46 and −1.33 GPa, which is a bulk modulus of 69.7 GPa. Each 1% of volume changes a by 0.45% and c by 0.10%.", "The r²SCAN gap changes by +34 meV when squeezed and by −35 meV when stretched, so dE/d ln V is −1.71 eV and dE/dP is 24.6 meV per GPa.", "The gap stays direct, so the least direct gap has nearly the same slope."]}, "run_times": {"this_property": ["r²SCAN relaxation in a fixed cell, 5 runs (13 atoms, 196 k-points): from 8 s (2 steps) to 11 s (5 steps) on 16 vCPUs (AMD EPYC), summing to 47 s.", "r²SCAN single point with band energies, 3 runs (13 atoms, 50 k-points, bands at 26 k-points): 11 s each on 4 vCPUs (AMD EPYC), summing to 33 s.", "Together these used 15 vCPU-minutes."]}}